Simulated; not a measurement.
{"reaction": "[Sr(OMe)2]2 → 2 Sr(OMe)2", "what": "Splitting the dimer of dimethoxostrontium, in the gas", "ligands": {"OMe": "methoxo"}, "about": "Each species is calculated as one uncharged molecule in vacuum, in its lowest form found, whatever its form in a real solid, liquid or vapour. Molecules are chosen to fill series, and some have never been made.", "series": ["Splitting the dimer of M(OMe)2, in the gas", "Splitting the dimer of SrZ2, in the gas"], "method": {"program": "The DFT code, in Gaussian basis sets, with all electrons and scalar relativity (X2C).", "structures": "Shapes, conformers and spins were searched with the learned potential OrbMol-v2. The lowest few of each spin were then relaxed in PBE0-D3(BJ), which also gave the harmonic vibrations. That used x2c-TZVPPall on C and H, and the energies' basis on other atoms.", "energies": "Single points on those structures, each with a search for lower electronic states, in x2c-TZVPPall (quadruple zeta from K on) with added diffuse functions, and with no counterpoise correction. Open shells are unrestricted, and so is a singlet where that lowers it. Each species has the spin that is lowest in ωB97M-V, which is the main method. ωB97M(2) is a double hybrid.", "CCSD(T)": "On restricted Hartree–Fock orbitals, in x2c-TZVPPall, plus MP2's change on going to x2c-QZVPPall with added diffuse functions. Hf to Hg instead have cc-pwCVTZ-PP and cc-pwCVQZ-PP, with core potentials. The valence is correlated, with any shells just under it, and the rest is frozen. It isn't extrapolated to a complete basis.", "thermal_terms": "An ideal gas at 1 bar, of rigid rotors with PBE0-D3(BJ)'s unscaled harmonic vibrations. The entropy of modes under about 100 cm⁻¹ is damped by Grimme's formula. Only one conformer counts, so entropies and free energies of floppy molecules are rough. All the methods share these terms, and the spin–orbit shift.", "charges_and_bond_orders": "Intrinsic charges and spin populations come from the DFT code's own form of intrinsic atomic orbitals, and bond orders are Wiberg–Mayer indices in similar orbitals.", "spin_orbit_coupling": "Its shift is that of self-consistent two-component PBE0, in a triple-zeta basis with spin–orbit core potentials on heavy atoms. A light degenerate radical has its first-order lowering instead, and a free F, Cl or Br atom has its hydride's shift plus that lowering (an atom's from the DFT code's built-in PBE atom)."}, "check_against_measurements": "This reaction counts as unchecked, as the check had too few cases like it. On 20 measured enthalpies of splitting dimers (halides of Li, Na, K, Al, Ga, In, Sn and Fe, and Al2Me6), ωB97M-V is off by a mean of 5 kJ/mol (3.1%), and passes the marks that were set beforehand.", "check_of_the_search": "Of 139 random reactions that were searched again, with 2.5 times the effort and other random starts, 0 of 263 species and 2 of 32 saddles came out over 4 kJ/mol lower. The largest fall in a barrier was 41 kJ/mol (13%). The reaction enthalpies moved by a mean of 0.1 kJ/mol (0.04%). That leaves out 1 whose repeat hadn't ended.", "products_less_reactants": {"enthalpy_at_298_K_kJ_per_mol": {"ωB97M-V": 231.8, "PBE0-D3(BJ)": 223.8, "r²SCAN-D4": 226.9, "ωB97M(2)": 235.9, "CCSD(T)": 249.7}, "agreement": "The 5 values agree on its sign. They span 26 kJ/mol, or 11% of ωB97M-V's.", "its_parts_kJ_per_mol": {"ωB97M-V electronic energy": 236.0, "spin–orbit shift": 0.0, "PBE0-D3(BJ) zero-point energy": -1.2, "heating to 298 K": -3.0}, "PBE0-D3(BJ)_entropy_at_298_K_J_per_mol_K": 177, "ωB97M-V_Gibbs_energy_at_1_bar_kJ_per_mol": {"298 K": 179, "500 K": 139, "700 K": 98}, "D3(BJ)_dispersion's_part_of_PBE0's_value_kJ_per_mol": 17.1}, "ceilings_on_the_rate": {"method": "A rough ceiling, as no path was searched: the equilibrium constant, times the rate at which the two products would rejoin if every collision of hard spheres 5 Å across did so, and at most kT/h. A barrier to rejoining, a change of spin or the need to line up makes the real rate lower, perhaps by powers of ten. It's the forward rate alone, in the high-pressure limit, so a small molecule at a reactor's pressure can be far slower, and a surface far faster. The rates aren't checked against measurements, and an error of 10 kJ/mol changes one 8-fold at 300 °C. The methods share their entropies, whose error can be tenfold too, and isn't in the spread.", "200 °C": {"log10_of_the_rate_per_s": {"ωB97M-V": -6.6, "PBE0-D3(BJ)": -5.7, "r²SCAN-D4": -6.0, "ωB97M(2)": -7.0, "CCSD(T)": -8.5}, "spread_across_methods_in_powers_of_ten": 2.9, "in_ωB97M-V": {"set_by": "the products' parting", "ΔH_kJ_per_mol": 229, "log10_of_the_prefactor_of_exp(−ΔH/RT)_per_s": 18.7}}, "300 °C": {"log10_of_the_rate_per_s": {"ωB97M-V": -2.0, "PBE0-D3(BJ)": -1.3, "r²SCAN-D4": -1.6, "ωB97M(2)": -2.4, "CCSD(T)": -3.6}, "spread_across_methods_in_powers_of_ten": 2.4, "in_ωB97M-V": {"set_by": "the products' parting", "ΔH_kJ_per_mol": 227, "log10_of_the_prefactor_of_exp(−ΔH/RT)_per_s": 18.7}}, "400 °C": {"log10_of_the_rate_per_s": {"ωB97M-V": 1.2, "PBE0-D3(BJ)": 1.8, "r²SCAN-D4": 1.6, "ωB97M(2)": 0.9, "CCSD(T)": -0.2}, "spread_across_methods_in_powers_of_ten": 2.0, "in_ωB97M-V": {"set_by": "the products' parting", "ΔH_kJ_per_mol": 225, "log10_of_the_prefactor_of_exp(−ΔH/RT)_per_s": 18.7}}}, "species": [{"species": "[Sr(OMe)2]2", "name": "dimethoxostrontium dimer", "formula": "C4H12O4Sr2", "spin": "singlet", "starts_relaxed": {"by the learned potential": 72, "by DFT, until clearly higher": 2}, "in_PBE0-D3(BJ)": {"bonds_to_the_centre": [{"ligand": "OMe", "count": 1, "distances_Å": {"Sr–O": 2.174}, "bond_order": 0.3, "relaxed_force_constant_N_per_m": 187, "ligand's_intrinsic_charge_e": -0.96}, {"ligand": "OMe", "count": 3, "binds": "bridging", "distances_Å": {"Sr–O": [2.256, 2.516]}, "sum_of_those_bonds'_orders": 0.34, "ligand's_intrinsic_charge_e": -0.92}], "angles_degrees": {"O–Sr–O": [75, 135]}, "distance_between_the_centres_Å": 3.18, "bond_order_between_the_centres": 0.0, "centre's_charge_e": {"intrinsic": 1.87, "Bader": 1.65}, "dipole_moment_D": 9.69, "highest_filled_level_eV": -5.52, "orbital_gap_eV": 4.13, "zero_point_energy_kJ_per_mol": 422.6, "entropy_at_298_K_J_per_mol_K": 611, "strongest_harmonic_infrared_bands_[cm⁻¹,km/mol]": [[1152, 946], [1196, 433], [2914, 267], [2935, 490], [2974, 294]], "atoms_Å": "Sr 0.000 0.000 0.000; C -0.519 0.749 3.428; O -0.318 0.460 2.101; H -1.199 0.032 3.920; H 0.418 0.735 4.013; H -0.962 1.748 3.583; C -2.006 -2.519 -1.294; O -1.011 -1.619 -1.639; H -2.924 -2.377 -1.884; H -1.693 -3.565 -1.436; H -2.306 -2.432 -0.236; Sr 0.452 -0.676 -3.074; C -0.553 2.617 -2.211; O -0.167 1.288 -2.151; H -1.458 2.764 -2.822; H 0.230 3.262 -2.638; H -0.785 3.035 -1.217; C 3.194 -1.072 -0.857; O 1.940 -0.807 -1.383; H 3.472 -2.133 -0.949; H 3.262 -0.829 0.216; H 3.988 -0.490 -1.351"}}, {"species": "Sr(OMe)2", "name": "dimethoxostrontium", "formula": "C2H6O2Sr", "spin": "singlet", "starts_relaxed": {"by the learned potential": 32, "by DFT, until clearly higher": 1}, "in_PBE0-D3(BJ)": {"bonds_to_the_centre": [{"ligand": "OMe", "count": 2, "distances_Å": {"Sr–O": 2.15}, "bond_order": 0.32, "relaxed_force_constant_N_per_m": 198, "ligand's_intrinsic_charge_e": -0.96}], "angles_degrees": {"O–Sr–O": [139]}, "centre's_charge_e": {"intrinsic": 1.92, "Bader": 1.64}, "dipole_moment_D": 4.07, "highest_filled_level_eV": -6.17, "orbital_gap_eV": 4.84, "zero_point_energy_kJ_per_mol": 210.7, "entropy_at_298_K_J_per_mol_K": 394, "strongest_harmonic_infrared_bands_[cm⁻¹,km/mol]": [[165, 127], [398, 205], [1179, 665], [2936, 423], [2975, 374]], "atoms_Å": "Sr 0.000 0.000 0.000; C 1.663 1.905 -2.452; O 0.928 1.164 -1.551; H 2.097 2.809 -1.995; H 1.054 2.247 -3.304; H 2.503 1.334 -2.876; C 0.977 -1.396 3.082; O 0.497 -0.889 1.893; H 1.200 -0.605 3.815; H 0.256 -2.076 3.565; H 1.907 -1.970 2.948"}}], "notes_on_the_results": {"remarks": ["The dimer is bridged by 3 OMe."]}, "run_times": ["search over shapes, conformers and spins, with the learned potential OrbMol-v2, 2 runs (11 to 22 atoms): 45 to 164 s each on 4 vCPUs (AMD EPYC, Intel Xeon).", "PBE0-D3(BJ) relaxations and vibrations, in the DFT code (22 atoms): 499 s on 16 vCPUs (AMD EPYC).", "single points in four functionals, with PBE0's charges and bond orders, in the DFT code (22 atoms): 194 s on 16 vCPUs (AMD EPYC).", "PBE0-D3(BJ) relaxations and vibrations, in the DFT code (11 atoms): 154 s on 4 vCPUs (AMD EPYC).", "single points in four functionals, with PBE0's charges and bond orders, in the DFT code (11 atoms): 108 s on 4 vCPUs (AMD EPYC).", "PBE0 single points without and with spin–orbit coupling, in the DFT code (22 atoms): 27 s on 8 vCPUs (Intel Xeon).", "CCSD(T) in a triple-zeta basis, and MP2 in a quadruple-zeta one, in the DFT code (22 atoms): 37 s on one H200.", "PBE0 single points without and with spin–orbit coupling, in the DFT code (11 atoms): 9 s on 4 vCPUs (AMD EPYC).", "CCSD(T) in a triple-zeta basis, and MP2 in a quadruple-zeta one, in the DFT code (11 atoms): 72 s on 16 vCPUs (AMD EPYC)."]}